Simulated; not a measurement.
{"formula": "InN", "space_group": "P6_3mc", "property": "pair of antisites", "of": {"defect": "In and N on each other's sites", "charge": 0}, "method": {"name": "r²SCAN supercell, relaxed in a fixed cell", "program": "dft", "known_error": "It wasn't checked against measurement; in seven tests a larger cell changed it by up to 0.34 eV, and may change it by more where the two atoms aren't neighbours or leave their sites."}, "notes": ["Only the neutral defect was calculated, though in a crystal with a gap a charged one may cost less."], "caution": "The crystal's structure or ground state is in some doubt; see the notes after the results.", "structure": {"cell": {"a": 3.548, "c": 5.722}, "sites": [["In", "2b", "1/3", "2/3", 0], ["N", "2b", "1/3", "2/3", 0.3794]], "relaxed_in": "r²SCAN", "starting_structure": "a measured one from the Crystallography Open Database"}, "values": {"energy_to_exchange_two_nearby_atoms_eV": null}, "ground_state": {"method": "r²SCAN", "program": "dft", "energy_above_hull_meV_per_atom": 0, "magnetic_order": "none"}, "notes_on_the_results": {"notes": ["Its energy isn't settled. The electrons or holes that it frees crowd the bands of so small a supercell, which can make its energy far too high. In a supercell of 56 atoms that repeats every 9.4 Å, the calculation gave 7.48 eV for the exchange of In–N (3.55 Å). That is after 3.71 eV was taken off, by an estimate, for electrons or holes that crowd the bands. A lone swap's energy in this crystal may be very different, so nothing here counts as a value. A learned potential (PET-OMat) gave DFT its first guess.", "The remaining notes are on the crystal's structure and ground state.", "In r²SCAN, a gap as narrow as this crystal's is often half the real one, or less."]}, "run_times": {"this_property": ["The learned potential PET-OMat, relaxations of a supercell with an antisite pair, 2 runs (56 atoms, 1 defect position): 28 to 40 s each on 16 vCPUs (AMD EPYC).", "r²SCAN relaxation in a fixed cell, 4 runs (56 atoms, 24 k-points): from 8.2 min (5 steps) to 57 min (32 steps) on 16 vCPUs, summing to 2.1 h.", "r²SCAN single point, 2 runs (4 atoms): 8 s (336 k-points) and 44 s (2,268 k-points) on 4 vCPUs (Intel Xeon).", "r²SCAN single point (56 atoms, 162 k-points): 11 min on 16 vCPUs (Intel Xeon).", "Together these used 37 vCPU-hours.", "Its runs, timed or not, include those on the perfect crystal."]}}